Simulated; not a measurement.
{"formula": "MgTa2Ir3Sb3", "space_group": "Cc", "property": "point defect", "of": {"defect": "Ir vacancy", "site": ["Ir", "4a", 0.3644, 0.4065, 0.1145]}, "method": {"name": "HSE06 supercell at one k-point, with the atoms held where r²SCAN left them after a search in PBEsol, and corrected for its size", "program": "VASP 6.6.1, with our DFT code for the band gap and the permittivities, and pydefect 0.10.1 for the correction"}, "notes": ["Each charge's spin was chosen at a k-point that splits degenerate levels, and in PBEsol unless another came close there, so a higher one may be the true one."], "caution": "Some of these results are doubtful; see the notes after them.", "structure": {"cell": {"a": 7.608, "b": 13.17, "c": 7.614, "beta": 109.51}, "sites": [["Mg", "4a", 0, 0.0856, 0], ["Ta", "4a", 0.0027, 0.2517, 0.5052], ["Ta", "4a", 0.0048, 0.4168, 0.0051], ["Ir", "4a", 0.3644, 0.4065, 0.1145], ["Ir", "4a", 0.3721, 0.2402, 0.6373], ["Ir", "4a", 0.3969, 0.0833, 0.1368], ["Sb", "4a", 0.2417, 0.0774, 0.7565], ["Sb", "4a", 0.2508, 0.2468, 0.2578], ["Sb", "4a", 0.2662, 0.4198, 0.7488]], "relaxed_in": "r²SCAN", "starting_structure": "a calculated one from the Open Quantum Materials Database"}, "values": {"host_band_gap_eV": 1.52, "stable_charges": null, "transition_levels": [{"charges": "+1/0", "above_valence_band_eV": 1.28, "below_conduction_band_eV": 0.24}, {"charges": "0/-1", "above_valence_band_eV": null, "below_conduction_band_eV": null}]}, "ground_state": {"method": "r²SCAN", "program": "our DFT code", "energy_above_hull_meV_per_atom": 0, "magnetic_order": "none"}, "notes_on_the_results": {"notes": ["Charges from +3 to −3 were calculated, in a supercell of 54 atoms whose images lie 9.8 Å apart. There, at one mean-value k-point, away from Γ, VASP relaxed 17 defect structures with PBEsol, and then, with r²SCAN, the best at each charge that the defect held. A relaxation stops, often at its first step in the second functional, once it is predicted to gain under 4 meV more in the first or 8 meV in the second, and that gain is counted. One that runs out of steps may have up to 50 meV left. The size correction (after Kumagai and Oba) uses a static permittivity of 22 to 23 by axis. Of three sites it is on the one that is lowest at a charge of +1, by 0.64 and 0.86 eV in PBEsol. Its other charges were started only there, and on another site its levels may differ.", "VASP then ran HSE06 on four of the defect's structures and on the perfect cell, with the atoms held. Those are the states that were stable in r²SCAN or might become so, and the hybrid hasn't tested any other charge. The valence-band top is the perfect cell's highest level, moved by r²SCAN's step from its k-point to the true top, and the gap of 1.5 eV is HSE06's by our DFT code. These values leave out spin–orbit coupling, which narrows the ground state's gap by 0.10 eV.", "A carrier is widely spread in the hybrid. In so small a cell its exchange with itself and the size correction then make its level too deep, so that isn't settled.", "As the Fermi level rises through the gap, the defect's charge seems to go from +1 to 0, then −1. (+1/0) lies 1.28 eV above the valence-band top and 0.24 eV below the conduction-band bottom. (0/−1) isn't settled, and came out 1.42 eV above the valence-band top and 0.11 eV below the conduction-band bottom.", "Counting from the valence-band top, the study from r²SCAN's energies, in the same gap, has (+1/0) at 1.30 eV.", "At a charge of +1, its 2 nearest Ta (at first 2.59 Å away) move about 0.05 Å inwards, its 4 nearest Sb (at first 2.64 to 2.72 Å away) move about 0.15 Å inwards, and its 2 nearest Mg (at first 2.77 to 2.83 Å away) move about 0.05 Å outwards. At a charge of 0, with one unpaired electron and 71% of the atoms' spin on two Ta, its 2 nearest Ta (at first 2.59 Å away) move about 0.1 Å inwards, its 4 nearest Sb (at first 2.64 to 2.72 Å away) move about 0.15 Å inwards, and its 2 nearest Mg (at first 2.77 to 2.83 Å away) move about 0.05 Å outwards. At a charge of −1, with two unpaired electrons and 69% of the atoms' spin on two Ta, its 2 nearest Ta (at first 2.59 Å away) move about 0.1 Å inwards, its 4 nearest Sb (at first 2.64 to 2.72 Å away) move about 0.15 Å inwards, and its 2 nearest Mg (at first 2.77 to 2.83 Å away) move about 0.05 Å outwards.", "At a charge of −1 a carrier has a wide orbital, which in so small a cell gains up to 0.12 eV too much by exchange with itself, so it may be bound that much less.", "The remaining notes are on the crystal's structure and ground state.", "Without spin–orbit coupling, a narrow gap in r²SCAN of a compound of Sb, Te, Hg or Tl can be too wide as well as too narrow."], "on_the_method": {"known_error": "This sort of defect wasn't checked systematically, but donors' levels deeper than 0.1 eV were 0.3 eV from measured ones on average, and anion vacancies' 0.5 eV."}}, "run_times": {"this_property": ["Our DFT code, r²SCAN single point (18 atoms, 3×3×3 k-mesh): 22 s on 4 vCPUs (Intel Xeon).", "Our DFT code, HSE06 single point with band energies (18 atoms, 36 k-points, bands at 2 k-points): 4.2 min on 16 vCPUs (Intel Xeon).", "Our DFT code, r²SCAN single point with band energies (18 atoms, 63 k-points, bands at 4 k-points): 38 s on 4 vCPUs (Intel Xeon).", "Our DFT code, r²SCAN DFPT Γ-point phonons, permittivity and Born charges with their ground state (18 atoms, 4×4×4 k-mesh, further k-points of its own for the field's response): 5.5 min on 16 vCPUs (Intel Xeon).", "pydefect, finite-size charge corrections, 22 runs: 2 to 3 s each on 4 vCPUs, summing to 50 s.", "Its runs, timed or not, include those on the perfect crystal, and the semilocal search for the defect's structures."]}}